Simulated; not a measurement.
{"property": "adsorption energy beyond DFT", "adsorbate": "NH3", "adsorbate_name": "ammonia", "adsorbate_formula": "H3N", "surface": "α-quartz SiO₂(0001) with 9.7 geminal silanols per nm²", "series": ["Adsorption of the hydrides of C, N, O and F on α-quartz SiO₂(0001) with 9.7 geminal silanols per nm², changing the element", "Adsorption of the hydrides of group 15 on α-quartz SiO₂(0001) with 9.7 geminal silanols per nm², changing the element", "Adsorption of ammonia and the methylamines on α-quartz SiO₂(0001) with 9.7 geminal silanols per nm², changing the number of methyl groups", "Adsorption of ammonia and the primary amines, RNH2, on α-quartz SiO₂(0001) with 9.7 geminal silanols per nm², changing the group R", "Adsorption of NHx on α-quartz SiO₂(0001) with 9.7 geminal silanols per nm², changing the number of H", "Adsorption of NH3 on hydroxylated SiO₂, changing its form and face", "Adsorption of NH3 on α-quartz SiO₂(0001), changing how the surface is ended"], "definition": "The energy of the slab with one adsorbate, less those of the relaxed clean slab and the free adsorbate, so that a negative one means binding. It has no zero-point, thermal or spin–orbit term.", "slab": "The slab was cut from the bulk crystal, with five planes of Si. Its lowest layers are held at the bulk's places, and their cut bonds are capped with OH. Its top was annealed with the learned potential PET-MAD-S 1.6, and r²SCAN+rVV10 then chose among several forms. Its cell has 35 Si, 84 O and 28 H, and one adsorbate on one side, which is 0.70 per nm².", "structures": "A value beyond DFT is from single points on r²SCAN+rVV10's lattice and structures, and not at its own minimum. The structure with the adsorbate is the lowest found in which it stays whole, from poses that learned potentials proposed. No atom of it is within bonding distance of the surface. It donates 1 hydrogen bond and accepts 1 hydrogen bond.", "methods": {"RPA": "Exact exchange and the RPA's correlation on PBEsol's orbitals, with PAW, cutoffs of 570 eV for the orbitals and 200 eV for the response, and the DFT code's own corrections for that cutoff and for the mesh. It takes the whole slab, without spin, in a cell 24 Å high, with the Γ point, and the free adsorbate in a box. rSE adds renormalised single excitations.", "CCSD(T)-corrected": "The slab's value in RPA+rSE, plus CCSD(T)'s less RPA+rSE's on the slab's atoms that lie round the adsorbate, which are cut alike from the clean slab. With H on their 10 cut bonds they make a cluster of 4 separate pieces, H8O7Si3, H4O4Si, H4OSi and H2O. CCSD(T) is MP2, extrapolated from triple- and quadruple-zeta sets with half of the counterpoise correction, plus its difference from MP2 in the smaller set, with frozen cores, frozen natural orbitals and a tolerance of 1 meV. The sets are correlation-consistent, with diffuse functions on N and O. The cluster's RPA is extrapolated like its MP2, and its functionals take the larger set.", "the functionals": "Plane-wave PAW DFT, with a dipole correction and Gaussian smearing of 0.01 eV, extrapolated to none. r²SCAN+rVV10 relaxed the slabs at a cutoff of 570 eV with the Γ point. rev-vdW-DF2, RPBE-D3, HSE06-D3 and ωB97M-V are self-consistent single points on those structures, at 510 eV (570 for ωB97M-V). D3 is the dftd3 library's, with zero damping for RPBE and Becke–Johnson damping for HSE06. The free adsorbate is in a box, at Γ. The DFT code's cutoffs are the middle of a smooth edge, and its single points have its search for lower electronic states. The slab's runs have no spin, and that with the adsorbate was tested for a magnetic state."}, "known_errors": {"beyond DFT": "Against 14 measured energies of small molecules on hydroxylated silica, CCSD(T)-corrected erred by 0.43 eV (79%) on average, nearly all by binding too strongly, which missed our marks; r²SCAN+rVV10 erred by 0.51 eV (95%) in the same cases. All but one set a powder against the best site of one patch of glass, which is a hollow or a strained Si. In tests of convergence alone, a finer mesh or a higher response cutoff moved the RPA by 0.01 eV (1%) on average. A larger cluster moved the corrected value by 0.01 eV (1%). It also keeps the difference between RPA+rSE in plane waves and in Gaussians, which was 0.02 eV (2%) on average and 0.09 eV at most.", "the functionals": "Against 14 measured energies of small molecules on hydroxylated silica, r²SCAN+rVV10 failed our check. It missed them by 0.51 eV on average (95% of their mean), mostly binding too strongly, and changes between like cases by 0.30 eV (326%). The other methods' errors in the energies were 83% in rev-vdW-DF2, 78% in RPBE-D3, 101% in HSE06-D3 and 93% in ωB97M-V. All but one of those cases set a powder against the best site of a small patch of glass, which has deep hollows and strained Si. They leave out additions across a Si–O bond, by a rule made after the first results. On quartz, the one crystal, r²SCAN+rVV10's error was 5%. In 76 adsorptions of molecules on silicon and, less often, its oxide and nitride, mostly weak ones, the mean differences from our values corrected to CCSD(T) were 8% (0.05 eV) for r²SCAN+rVV10, 10% for rev-vdW-DF2, 12% for ωB97M-V, 15% for RPBE-D3 and 17% for HSE06-D3. In 70 random cases, two searches that were at least as thorough as this one differed by over 0.05 eV in five (by up to 1.2 eV, or about 50%), and in a sixth only one of them found a minimum with the molecule whole. So a lower structure is missed in a few per cent or more. In 25 cases, 1.3 to 2 times the area moved the energy by 0.02 eV on average (1%), and 0.19 at most. In 27 cases on nine crystalline faces, a slab half as thick again moved it by 0.01 eV on average (1%) and 0.08 at most, but on rutile TiO₂(110) the thickness moved it by up to 0.3 eV (12%)."}, "adsorption_energy_eV": {"CCSD(T)-corrected": -0.5, "RPA+rSE": -0.52, "RPA": -0.43, "r²SCAN+rVV10": -0.59, "rev-vdW-DF2": -0.58, "RPBE-D3": -0.49, "HSE06-D3": -0.6, "ωB97M-V": -0.48}, "agreement": "All the methods agree on the sign.", "by_how_much_each_binds_more_than_that_CCSD(T)_value_percent": {"RPA+rSE": 4, "RPA": -14, "r²SCAN+rVV10": 18, "rev-vdW-DF2": 16, "RPBE-D3": -2, "HSE06-D3": 20, "ωB97M-V": -4}, "parts_of_RPA+rSE_eV": {"without_correlation": 0.06, "RPA_correlation": -0.49, "single_excitations": -0.09}, "the_cluster": {"adsorption_energy_on_it_alone_eV": {"r²SCAN+rVV10": -0.33, "ωB97M-V": -0.24, "Hartree–Fock": 0.07, "MP2": -0.28, "RPA": -0.2, "RPA+rSE": -0.27, "CCSD(T)": -0.25}, "the_slab's_CCSD(T)_value_with_r²SCAN+rVV10_in_place_of_RPA+rSE_eV": -0.5, "whole_counterpoise_correction_of_extrapolated_MP2_eV": 0.009, "largest_T1_diagnostic": 0.012, "structure": {"about": "In Å, with z along the outward normal. The cluster's last 10 H are its caps.", "adsorbate": ["N 0.00 0.00 0.00", "H -0.05 0.50 0.88", "H -0.90 0.08 -0.47", "H 0.15 -0.98 0.22"], "cluster": ["Si 0.22 -1.41 -4.71", "O -3.39 1.29 -4.29", "O 1.27 -0.32 -4.14", "O -0.26 -2.26 -3.42", "O -1.19 2.42 -3.43", "O 3.54 0.84 -3.52", "Si -1.50 -3.20 -2.97", "Si -2.51 1.61 -2.96", "Si 2.28 0.02 -2.91", "Si 1.29 4.76 -2.94", "O -2.47 -2.34 -1.97", "O -3.39 2.62 -2.01", "O 2.18 -3.87 -1.97", "O 1.56 1.00 -1.84", "H -3.42 -2.58 -1.99", "H -4.34 2.42 -1.97", "H 1.23 -4.07 -2.00", "H 0.98 0.60 -1.09", "O -2.01 0.32 -2.14", "O 2.97 -1.27 -2.22", "O 2.07 3.56 -2.20", "O -0.75 -4.44 -2.25", "H -2.37 -0.59 -2.18", "H 2.56 -2.15 -2.10", "H 1.74 2.64 -2.02", "H -1.15 -5.32 -2.08", "H 0.89 -2.27 -5.72", "H -0.97 -0.80 -5.35", "H -4.00 0.61 -4.58", "H -0.91 2.93 -4.20", "H 3.75 1.38 -4.29", "H -2.31 -3.53 -4.17", "H 0.43 4.39 -4.09", "H 2.41 5.61 -3.42", "H 0.45 5.59 -2.04", "H 2.73 -4.40 -2.55"]}}, "run_times": ["r²SCAN+rVV10 and ωB97M-V on capped clusters or the free adsorbate, in a quadruple-zeta basis, in the DFT code (40 atoms): 12 s on one H200.", "r²SCAN+rVV10 and ωB97M-V on capped clusters or the free adsorbate, in a quadruple-zeta basis, in the DFT code (4 atoms): 3 s on 16 vCPUs (AMD EPYC).", "MP2 on capped clusters or the adsorbate, in triple- and quadruple-zeta bases, in the DFT code (40 atoms): 99 s on one H200.", "MP2 on capped clusters or the adsorbate, in triple- and quadruple-zeta bases, in the DFT code (4 atoms): 3 s on 16 vCPUs (AMD EPYC).", "the RPA on PBEsol's orbitals, for capped clusters or the adsorbate, in triple- and quadruple-zeta bases, in the DFT code (40 atoms): 101 s on one H200.", "the RPA on PBEsol's orbitals, for capped clusters or the adsorbate, in triple- and quadruple-zeta bases, in the DFT code (4 atoms): 3 s on 16 vCPUs (AMD EPYC).", "CCSD(T) on capped clusters or the free adsorbate, in a triple-zeta basis, in the DFT code (40 atoms): 24 s on one H200.", "CCSD(T) on capped clusters or the free adsorbate, in a triple-zeta basis, in the DFT code (4 atoms): 3 s on 16 vCPUs (AMD EPYC).", "the RPA on PBEsol's orbitals, in the DFT code (151 atoms): 78 s on one H200.", "the RPA on PBEsol's orbitals, in the DFT code (147 atoms): 77 s on one H100.", "the RPA on PBEsol's orbitals, for the free adsorbate, in the DFT code (4 atoms): 13 s on one H100."]}